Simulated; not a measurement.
{"formula": "Zr2Au2In", "space_group": "P4/mbm", "property": "electron–phonon coupling and superconductivity", "method": {"name": "An attempt at harmonic phonons and their coupling to the electrons by linear response in r²SCAN, without spin–orbit coupling", "program": "dft", "known_error": "In our tests, several metals that have been made had an imaginary phonon in PBEsol, and of the 48 that didn't, three had one in r²SCAN."}, "notes": ["The remaining notes are on the crystal's structure and ground state.", "A real form can lie above another if it is made at high pressure or temperature. DFT can also misrank two forms, as r²SCAN puts rutile above anatase, and hcp Co above bcc."], "structure": {"cell": {"a": 7.482, "c": 3.681}, "sites": [["Zr", "4g", 0.1715, 0.6715, 0], ["Au", "4h", 0.3704, 0.8704, 0.5], ["In", "2b", 0, 0, 0.5]], "relaxed_in": "r²SCAN", "starting_structure": "a calculated one from the Materials Project"}, "values": {"electron_phonon_coupling_lambda": null, "superconducting_temperature_K": null}, "ground_state": {"method": "r²SCAN", "program": "dft", "energy_above_hull_meV_per_atom": 45, "magnetic_order": "none"}, "notes_on_the_results": {"notes": ["No value is given. In r²SCAN it has an imaginary harmonic phonon, of 6.6i meV at q = (0, 0, 0.5) in the reciprocal axes of the cell that is given. The crystal may distort, or be held by its atoms' own motion, or the functional may be wrong. In that phonon, Au has 56% of the atoms' mean square displacement and Zr 44%. That displacement is 56% along c and 44% in the plane of a and b. Of the mean square motion between Au and its nearest neighbours (Zr, In and Au), nearly all is across the bonds. Spin–orbit coupling is left out, which may matter with Au.", "The remaining notes are on the crystal's structure and ground state.", "The crystal lies 45 meV per atom above another structure of this formula, one from the Materials Project in space group P4_2/mnm."]}, "run_times": {"this_property": ["r²SCAN single point, 2 runs (10 atoms): 7 s (54 k-points) and 19 s (448 k-points) on 4 vCPUs (AMD EPYC).", "r²SCAN relaxation (10 atoms, 180 k-points, 2 steps): 17 s on 4 vCPUs (AMD EPYC).", "r²SCAN DFPT electron–phonon coupling with its ground state, Boltzmann resistivity and Eliashberg equations, stopped early after an imaginary phonon (10 atoms, 216 k-points, 8-point q-mesh): 2.8 min on 60 vCPUs (Intel Xeon).", "Together these used 2.8 vCPU-hours."]}}